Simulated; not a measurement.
{"formula": "Rb2SrCd2S4", "space_group": "C2/m", "property": "spin–orbit splittings at the band edges", "method": {"name": "r²SCAN with spin–orbit coupling", "program": "dft", "known_error": "In our tests on 11 semiconductors with no atom heavier than tellurium, r²SCAN's split-off energies were typically 5% under the measured ones (in Carrier and Wei, arXiv:cond-mat/0403409), while its gaps are usually too narrow, and its spin splittings have had only one test against measurement (Sakano et al., arXiv:1205.3005)."}, "notes": ["The bands, and so the gap, were made self-consistent with spin–orbit coupling, with no atom moved.", "The crystal has an inversion, which with time reversal keeps every level twofold, so no band's spins are split.", "Coordinates of k are in the reciprocal axes of the conventional cell.", "The remaining notes are on the crystal's structure and ground state.", "The gap in r²SCAN+rVV10 is typically 20 to 30% too narrow, by our tests."], "structure": {"cell": {"a": 16.087, "b": 4.239, "c": 7.907, "beta": 109.7}, "sites": [["Rb", "4i", 0.1237, 0, 0.543], ["Sr", "2a", 0, 0, 0], ["Cd", "4i", 0.3294, 0, 0.0216], ["S", "4i", 0.2077, 0, 0.18], ["S", "4i", 0.4796, 0, 0.2435]], "relaxed_in": "r²SCAN+rVV10", "starting_structure": "a calculated one from the Alexandria database"}, "values": {"r²SCAN_gap_without_the_coupling_eV": 2.19, "r²SCAN_gap_with_the_coupling_eV": 2.18, "valence_top_at": "near k = (0, 0.08, 0)", "conduction_bottom_at": "Γ", "valence_spin_splitting_meV": 0, "valence_spin_splitting_coefficient_α_eV_Å": 0, "conduction_spin_splitting_meV": 0, "conduction_spin_splitting_coefficient_α_eV_Å": 0}, "ground_state": {"method": "r²SCAN+rVV10", "program": "dft", "energy_above_hull_meV_per_atom": 13, "magnetic_order": "none"}, "notes_on_the_results": {"notes": ["Without the coupling, neither edge is a threefold level that lies clear of the other bands, so no split-off energy is given."]}, "run_times": {"this_property": ["r²SCAN single point, 2 runs (9 atoms): 9 s (36 k-points) and 19 s (160 k-points) on 4 vCPUs (Intel Xeon).", "r²SCAN single point with band energies, 3 runs (9 atoms, 36 k-points): from 7 s (bands at 13 k-points) to 38 s (bands at 88 k-points) on 4 vCPUs (Intel Xeon), summing to 62 s.", "r²SCAN+SOC single point with band energies (9 atoms, 36 k-points, with a search for the band edges over many further k-points): 11 s on 16 vCPUs (Intel Xeon).", "Together these used 8.9 vCPU-minutes."]}}